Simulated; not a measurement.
{"formula": "NiPdO", "space_group": "P4/mmm", "property": "magnetic ground state among collinear orders", "method": {"name": "r²SCAN", "program": "dft", "known_error": "On oxides and halides that come out as metals without a U in our tests, it told rightly whether a magnet has a net moment or is an antiferromagnet in 25 of 44, and gave moments to 32 of 38 that have no magnetic order. Its competing phases and elements may have used any of our builds. Put on one zero, their energies agreed within 0.13 meV per atom in nine of ten, but about one magnetic run in fifty ended in another state."}, "notes": ["The moments are spins alone, and a site's is that within a sphere whose radius is about 0.4 of its atom's shortest bond.", "Plain r²SCAN's moments in the antiferromagnetic metals that we tested were about right where the measured ones are large, but 1 to 2 μB too high where those are about 2 μB or less. Plain r²SCAN also gives moments, small or large, to many metals that have no magnetic order.", "Without a U, r²SCAN can turn an insulating oxide or halide with moments into a metal."], "caution": "Some of these results are doubtful; see the notes after them.", "structure": {"cell": {"a": 2.841, "c": 4.298}, "sites": [["Ni", "1a", 0, 0, 0], ["Pd", "1d", 0.5, 0.5, 0.5], ["O", "1c", 0.5, 0.5, 0]], "relaxed_in": "r²SCAN", "starting_structure": "a calculated one from the Alexandria database"}, "values": {"magnetic_order": "antiferromagnetic", "kind_of_order_is_decided_in_this_method": true, "net_moment_μB_per_formula_unit": 0.0, "site_moments_μB": {"Ni": [1.24, -1.24]}, "list_of_orders": [{"order": "the ground state's order (spins opposed in half of the Ni–Ni pairs at 2.85 Å, all at 4.03 Å and none at 4.31 Å)", "energy_meV_per_magnetic_atom": -106}, {"order": "spins opposed in half of the Ni–Ni pairs at 2.85 Å, all at 4.03 Å and all at 4.31 Å", "energy_meV_per_magnetic_atom": -88}, {"order": "spins opposed in half of the Ni–Ni pairs at 2.85 Å, 3/4 at 4.03 Å and half at 4.31 Å", "energy_meV_per_magnetic_atom": -72}, {"order": "spins opposed in half of the Ni–Ni pairs at 2.85 Å, half at 4.03 Å and none at 4.31 Å", "energy_meV_per_magnetic_atom": -53}, {"order": "parallel spins", "energy_meV_per_magnetic_atom": 0}]}, "ground_state": {"method": "r²SCAN", "program": "dft", "energy_above_hull_meV_per_atom": 341}, "notes_on_the_results": {"notes": ["By their coarse meshes of k-points, the list's energies can be several meV off.", "The crystal's relaxation began in space group Cmcm with 12 atoms in the primitive cell, and ended within 0.03 Å of the higher symmetry of space group P4/mmm.", "Started from a learned potential's guess instead, DFT relaxes the crystal into another form, with space group Cmcm and 11.93 Å³ per atom, which is 23 meV per atom lower, and which the energy above the hull doesn't count. That form is antiferromagnetic, with moments of up to 1.33 μB within atomic spheres.", "Spins are opposed in half of the Ni–Ni pairs at 2.84 Å and in all at 4.02 Å. The spins form alternating (100) layers, 2.8 Å apart. The pairs that O bridges at over 140° are Ni–O–Ni at 4.02 Å (180°), all opposed.", "This is the lowest state found from 19 collinear starts. The list's distances and energies, per Ni, are from rougher runs with fewer k-points, on the structure relaxed from parallel spins. With the two compared states relaxed and with the full k-points, this state lies 108 meV per Ni below parallel spins. The list leaves out further states, from −27 up.", "In its magnetic order, a distortion strains the crystal by up to 0.2%, which is averaged out in the structure that is given."]}}